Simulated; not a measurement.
{"material": "amorphous As₄₃Se₅₇", "family": "selector and phase-change alloys", "design": {"base": "As", "second": "Se", "second_percent": 57, "third": null, "third_percent": 0, "fourth": null, "fourth_percent": 0}, "nominal_atomic_percent": {"As": 43.0, "Se": 57.0}, "method": "One cell of this glass, which learned potentials quenched from the melt and DFT then relaxed. One cell's values scatter about the glass's. The melts were cooled under a load, which was chosen to bring six trial glasses near their measured densities. So fast a quench leaves more disorder than a real glass has, and the composition may really crystallise or unmix. VASP then calculated the cells in r²SCAN+rVV10 at one k-point, without spin. A cell counts as relaxed if no force is over 0.15 eV/Å. A learned potential proposes how the ions follow a strain or a field, and directions in which it slides are pinned. That can leave one cell's modulus a fifth too high. The moduli are Voigt's averages, an upper bound. Neighbours are counted within 0.4 Å of the sum of their covalent radii but not across four-membered rings, and their means are over the atoms. The mean bond length averages each kind of bond's median. The formation energy is from the elements' crystals and molecules, whose runs had their own cutoff and k-meshes, with no correction. The electrons' responses are plain r²SCAN's. The spectrum is of independent electrons on a finer mesh, with the empty bands raised by HSE06's shift. Tauc's line is fitted where α is 100,000 to 400,000 per cm. The index is at 1550 nm, from that spectrum alone. The index leaves out the defects' absorption, below the Tauc gap or under 0.25 eV in r²SCAN. A nearly gapless cell's index can be a fifth from the others'.", "check_against_measurements": {"summary": "Against measurements on chalcogenide films and glasses, this method's mean error, and its root-mean-square error in a change, were: density 3% low and 4% (32 cases, and 1 with no value); Young's modulus 14% low and 20% (32 cases); index 7% high and 11% (18 cases); dielectric constant κ 4% high and 24% (8 cases, and 2 with no value); Tauc gap 22% low and 29% (27 cases). Over amorphous materials of all sorts, they were 1% high and 2% for 50 bond lengths, and 1% high and 13% for 53 coordination numbers. Between like materials the Tauc gap did no better than predicting no change. There were too few cases to judge dielectric constant κ. No formation energy or thermal conductivity was compared.", "properties": {"density": {"bar": "met", "least_change_taken_as_resolved": "10%"}, "Young's modulus": {"bar": "missed, with an error in a change of 20%, against a bar of 13% and 44% for predicting no change", "least_change_taken_as_resolved": "22%"}, "refractive index": {"bar": "missed, with an error in a change of 11%, against a bar of 3.5% and 22% for predicting no change", "least_change_taken_as_resolved": "13%"}, "mean bond length": {"bar": "missed, with an error in a change of 2.7% among films, against a bar of 2% and 22% for predicting no change", "least_change_taken_as_resolved": "4%"}, "mean coordination number": {"bar": "missed, with an error in a change of 13% (15% among films), against a bar of 10% and 69% for predicting no change", "least_change_taken_as_resolved": "17%"}}, "failed": {"Tauc gap, between like materials": "an error in a change of 29%, against a bar of 9% and 24% for predicting no change"}}, "atoms_in_the_cell": {"As": 44, "Se": 58}, "density_g_per_cm3": 4.461, "youngs_modulus_gpa": 15.63, "mean_coordination": 2.431, "mean_bond_length_angstrom": 2.427, "formation_energy_ev_per_atom": -0.038, "static_dielectric_constant": 12.505, "refractive_index": 2.891, "tauc_gap_ev": 1.515, "bulk_modulus_gpa": 13.841, "shear_modulus_gpa": 5.958, "electronic_dielectric_constant": 8.043, "hse06_gap_between_levels_at_gamma_ev": 1.38, "failures": [], "structure_from_the_learned_potential": {"cubic_cell_side_angstrom": 14.243, "positions_angstrom": {"As": [[5.193, 13.585, 1.947], [0.842, 8.77, 6.479], [9.586, 2.28, 1.241], [2.482, 6.15, 9.888], [9.379, 4.792, 1.212], [7.243, 2.098, 0.444], [0.83, 12.533, 12.608], [10.306, 11.245, 11.836], [3.834, 8.441, 5.254], [5.24, 7.563, 14.165], [10.977, 6.544, 10.351], [2.589, 9.391, 1.75], [2.449, 9.519, 9.72], [8.933, 0.254, 12.65], [0.23, 0.913, 1.844], [12.789, 1.09, 6.395], [6.966, 9.468, 11.679], [11.204, 4.972, 6.841], [3.16, 4.993, 4.731], [0.502, 5.345, 13.032], [2.294, 11.822, 4.545], [11.246, 12.869, 4.585], [9.907, 1.604, 8.209], [10.864, 5.921, 4.456], [13.166, 3.639, 4.147], [6.639, 2.889, 9.178], [8.464, 13.404, 6.531], [7.395, 11.722, 0.238], [13.371, 10.549, 9.192], [4.526, 4.165, 12.012], [5.361, 5.614, 3.678], [12.817, 13.286, 13.466], [11.609, 9.209, 3.88], [1.789, 1.84, 12.737], [8.901, 8.377, 12.851], [4.88, 11.908, 8.989], [13.588, 7.577, 1.225], [5.163, 2.29, 5.08], [13.097, 13.318, 9.244], [8.393, 11.098, 8.766], [1.471, 6.276, 3.422], [3.291, 0.226, 6.864], [4.863, 5.642, 7.434], [14.021, 4.171, 10.883]], "Se": [[10.472, 13.504, 10.978], [6.964, 12.64, 9.984], [6.598, 1.287, 2.604], [14.155, 6.666, 5.21], [5.139, 14.064, 5.283], [11.344, 8.341, 1.626], [4.232, 9.748, 0.003], [6.538, 5.177, 5.759], [10.128, 11.055, 3.498], [13.371, 13.029, 1.529], [11.644, 4.302, 10.983], [7.086, 4.509, 0.534], [8.919, 2.818, 10.043], [6.408, 5.324, 9.273], [0.23, 5.81, 9.191], [4.336, 10.775, 5.317], [12.784, 6.681, 13.384], [12.162, 10.966, 13.339], [4.162, 14.197, 9.056], [0.378, 4.392, 2.386], [5.873, 2.259, 11.397], [12.857, 9.024, 7.367], [10.745, 12.638, 6.977], [5.685, 13.29, 13.821], [9.765, 6.291, 8.214], [13.987, 2.06, 14.003], [3.793, 11.091, 10.99], [0.619, 9.452, 0.328], [12.291, 1.842, 8.691], [0.341, 2.575, 5.811], [2.422, 13.988, 13.696], [11.124, 9.877, 10.022], [2.933, 3.811, 10.255], [7.515, 11.159, 6.504], [7.455, 8.954, 9.398], [9.824, 3.042, 6.29], [7.597, 7.99, 0.579], [12.435, 1.719, 2.891], [9.331, 13.212, 0.399], [0.862, 13.694, 10.456], [4.957, 8.096, 7.36], [1.72, 10.964, 7.963], [0.651, 10.074, 4.442], [3.385, 2.91, 3.536], [3.435, 3.147, 13.949], [10.471, 1.99, 13.273], [0.339, 9.48, 10.936], [2.583, 11.779, 2.168], [6.629, 11.743, 2.527], [9.188, 14.088, 4.302], [9.024, 6.23, 11.769], [9.831, 8.016, 4.964], [3.751, 2.579, 7.092], [5.481, 8.007, 3.564], [2.169, 6.859, 12.193], [0.026, 13.564, 7.151], [5.571, 7.53, 11.805], [8.925, 4.71, 3.602]]}}, "structure_relaxed_by_dft": {"cubic_cell_side_angstrom": 14.312, "positions_angstrom": {"As": [[5.116, 13.641, 1.778], [0.915, 8.862, 6.577], [9.527, 2.176, 1.216], [2.251, 6.152, 9.783], [9.462, 4.7, 1.212], [7.211, 2.113, 0.294], [1.017, 12.643, 12.735], [10.476, 11.276, 11.916], [3.912, 8.481, 5.301], [5.22, 7.581, 14.222], [11.002, 6.509, 10.472], [2.646, 9.407, 1.774], [2.582, 9.622, 9.732], [8.971, 0.165, 12.708], [0.072, 1.111, 1.862], [12.826, 1.124, 6.509], [6.957, 9.466, 11.765], [11.231, 4.996, 6.862], [3.11, 4.949, 4.77], [0.493, 5.509, 13.165], [2.307, 11.822, 4.569], [11.176, 12.97, 4.731], [9.95, 1.689, 8.355], [10.848, 5.964, 4.474], [13.195, 3.771, 4.284], [6.692, 2.922, 9.194], [8.477, 13.501, 6.739], [7.338, 11.682, 0.199], [13.526, 10.698, 9.198], [4.477, 4.256, 11.855], [5.299, 5.614, 3.715], [13.058, 13.507, 13.369], [11.564, 9.284, 3.935], [1.798, 1.939, 12.802], [8.906, 8.368, 12.93], [5.076, 11.88, 9.112], [13.564, 7.684, 1.318], [5.315, 2.246, 4.959], [13.285, 13.48, 9.433], [8.53, 11.067, 8.902], [1.453, 6.344, 3.51], [3.48, 0.127, 6.806], [4.852, 5.658, 7.416], [14.014, 4.173, 11.116]], "Se": [[10.462, 13.495, 10.972], [7.124, 12.545, 10.225], [6.595, 1.205, 2.43], [0.033, 6.607, 5.412], [5.177, 14.068, 5.084], [11.419, 8.757, 1.576], [4.283, 9.8, 0.03], [6.502, 5.03, 5.766], [10.038, 11.13, 3.714], [13.268, 13.321, 1.432], [11.628, 4.298, 11.258], [7.155, 4.518, 0.527], [8.934, 2.927, 10.168], [6.344, 5.346, 9.315], [14.271, 5.725, 9.316], [4.371, 10.84, 5.369], [12.776, 6.73, 13.555], [12.482, 11.17, 13.233], [4.611, 14.235, 8.891], [0.3, 4.47, 2.49], [5.783, 2.297, 11.365], [12.97, 9.153, 7.404], [10.775, 12.755, 7.151], [5.704, 13.285, 13.744], [9.796, 6.222, 8.319], [14.035, 2.224, 14.025], [3.8, 11.256, 11.067], [0.787, 9.238, 0.226], [12.354, 1.926, 8.808], [0.325, 2.556, 5.834], [2.523, 14.215, 13.795], [11.306, 9.895, 10.135], [2.786, 3.825, 10.187], [7.537, 11.24, 6.688], [7.562, 8.922, 9.517], [9.868, 3.041, 6.359], [7.59, 7.902, 0.565], [12.37, 1.947, 2.902], [9.359, 13.077, 0.314], [1.095, 13.647, 10.496], [5.134, 8.109, 7.345], [1.725, 11.072, 8.001], [0.703, 10.04, 4.469], [3.549, 2.992, 3.416], [3.44, 3.344, 13.892], [10.623, 1.765, 13.409], [0.414, 9.46, 10.846], [2.475, 11.784, 2.163], [6.565, 11.837, 2.476], [9.078, 14.141, 4.472], [8.957, 6.249, 11.776], [9.749, 8.033, 4.922], [3.941, 2.501, 6.989], [5.567, 8.01, 3.647], [2.109, 6.951, 12.079], [0.049, 13.722, 7.296], [5.54, 7.527, 11.861], [9.013, 4.623, 3.61]]}}, "run_times": ["melt and quench on a learned NEP in LAMMPS, and an anneal on PET-MAD-S 1.6, 6 runs (98 to 102 atoms): 964 to 1,169 s each on 4 vCPUs (AMD EPYC).", "r²SCAN+rVV10 relaxation in VASP, 6 runs (98 to 102 atoms): 335 to 1,030 s each on 16 vCPUs (AMD EPYC).", "r²SCAN response to a field in VASP, 3 runs (98 to 102 atoms): 1,243 to 3,345 s each on 16 vCPUs (AMD EPYC, Intel Xeon).", "r²SCAN+rVV10 elastic constants in VASP, 6 runs (98 to 102 atoms): 790 to 1,430 s each on 16 vCPUs (AMD EPYC).", "HSE06 levels in VASP, 4 runs (98 to 102 atoms): 122 to 321 s each on 16 vCPUs (AMD EPYC, Intel Xeon).", "r²SCAN optical spectrum in VASP, 4 runs (98 to 102 atoms): 360 to 776 s each on 16 vCPUs (AMD EPYC, Intel Xeon).", "r²SCAN+rVV10 force constants in VASP, 2 runs (102 atoms): 478 to 684 s each on 16 vCPUs (AMD EPYC).", "r²SCAN response to a field in VASP, with no result: 205 s on 16 vCPUs (AMD EPYC)."]}